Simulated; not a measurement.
{"subject": "Diffusion of one Ru adatom on Co(0001) with Au in a quarter of its top layer", "series": ["Adatoms on Co(0001) with Au in a quarter of its top layer, in which the adatom changes", "Ru adatoms on Co(0001), with a solute in a quarter of its top layer, in which the solute changes"], "substrate": "The cell has Au₄Co₆₀ and one adatom, in 10.06 × 10.06 Å at 60°, and is 22.0 Å high. It was cut from the hcp crystal (a = 2.516 Å in RPBE, and r²SCAN+rVV10's c/a of 1.626), with close-packed rows along x, and its lowest 32 atoms are held. The added element's arrangement is a chosen model, p(2×2), and wasn't compared with others, such as mixed, clustered or misfitted ones. In RPBE the slab's moments of over 0.3 μB are all parallel. The clean slab was relaxed in each semilocal method, also from one random shake, which found nothing lower by over 0.02 eV. No other reconstruction was tried, whatever the real face does.", "method": {"RPBE": "Plane-wave PAW in the DFT code, with a cutoff of 420 eV (the middle of a smooth one), 3 × 3 k-points centred on Γ, Gaussian smearing of 0.15 eV extrapolated to zero, and a dipole correction. Spin is collinear, with a free moment. Each site and saddle is converged to 0.03 eV/Å on DFT's own forces, and each saddle's DFT curvature along its path is negative or nearly zero, unless a doubt says otherwise. Forces had an SCF tolerance of 1e-6 eV an atom, which is looser than the default. Each energy had the default, and the program's search for lower electronic states. In a magnetic slab that search keeps the order of the slab's moments.", "r²SCAN+rVV10": "Converged in the same way at its own lattice constant (-2.1%), with a cutoff of 510 eV. RPBE's points didn't give its barriers, so it had a search of its own, from those paths.", "search": "The learned potential PET-OMat-S v1.0.0, corrected to this case's 30 RPBE points, proposed the structures. From 10 unlike places it found 2 sites and traced 1 path between sites, and 5 exchanges with one surface atom, of which DFT followed the lowest if it came within about 0.6 eV of the hops. Every energy here is DFT's, but which sites a saddle joins, and the stability of each point in other directions, rest on that corrected potential.", "left_out": "The energies have no zero-point or thermal part, and no spin–orbit coupling. The cell is neutral, and the surface has no defects but those named."}, "known_errors": ["No measurement on a strained, capped, alloyed or partly covered metal was compared. Against 87 measured barriers on flat faces, mostly of metals, r²SCAN+rVV10's median error is 26% (0.08 eV), more often too high than too low, which misses our mark of 20%. Between cases that share an adatom or a substrate and differ by over 0.1 eV, it has the right order in 169 of 186 pairs, with a mean error of 47% of the mean difference. The measurements have errors too, and those of different laboratories sometimes differ severalfold. On the 67 that all three have, the median errors are 25% in r²SCAN+rVV10, 26% in PBEsol and 19% in RPBE.", "Against 26 measured adsorption energies of metal atoms, nearly all on metals, r²SCAN+rVV10's median error is 26% (0.53 eV; always guessing the measured median gives 15%), and it binds too strongly in 21. That misses our mark of 10%.", "A harder search from other starts, begun on another potential, was made for 24 random cases of this sort. It changed none of 31 barriers by over 0.03 eV, and 2 more had a value in only one of the searches. Rearranged structures are only met by chance, and it met one over 0.1 eV below the usual search's lowest in 1 of those cases. In one its lowest site was 1.6 eV (20%) higher.", "In 15 random cases on flat metals, two more layers with a finer k-mesh and more vacuum changed barriers by a mean of 0.01 eV (2% of their mean size) and at most 0.03 eV, and adsorption energies by a mean of 0.04 eV (1% or less of their mean size) and at most 0.14 eV. In 1 case the larger cell gave no barrier. In one more the two cells' lowest sites were unlike structures, 2.8 eV apart.", "In 11 random cases on flat metals, a wider cell changed barriers by a mean of 0.01 eV (3% of their mean size) and at most 0.07 eV, and adsorption energies by a mean of 0.04 eV (1% of their mean size) and at most 0.11 eV. In one more the two cells' lowest sites were unlike structures, 1.1 eV apart."], "meanings": "An adsorption energy is from the clean slab and the free atom, and is negative where the atom binds. A barrier for hopping is the highest saddle on the lowest route that was found from the adatom's lowest site to a copy of it, less that site's energy. A structure counts as rearranged, and not as a site, if an atom of the slab has left its place, or if the adatom lies over 2 Å below where it would touch the slab from above (by covalent radii). In an exchange the adatom takes a surface atom's place, and that atom becomes the adatom. Its barrier also counts from the lowest site.", "energies_eV": {"barrier for hopping, in the easiest direction": {"RPBE": 0.882, "r²SCAN+rVV10": 0.764}, "barrier for exchange with a surface atom": {"RPBE": 1.357}, "adsorption energy": {"RPBE": -4.395, "r²SCAN+rVV10": -5.22}, "energy after an exchange, from the adatom's lowest site": {"RPBE": -1.004}}, "rates_per_second": {"about": "At 25, 100, 250 and 400 °C, for crossing one copy of that saddle from the site that its barrier counts from, by transition-state theory with no tunnelling or recrossing. Every method takes RPBE's prefactors, which treat the adatom alone, on a held slab, as a quantum harmonic oscillator. The prefactors haven't been checked against measurements, and an error of 0.1 eV in a barrier changes a rate 49-fold at 25 °C and 5.6-fold at 400 °C.", "hopping, in the easiest direction": {"prefactor": "2.6e12, 2.6e12, 2.6e12, 2.6e12 (from vibrations of 2.7, 2.7 and 5.5 THz at the site, and 2.7 and 5.6 THz across the saddle)", "RPBE": "3.3e-3, 3.2e0, 8.4e3, 6.6e5", "r²SCAN+rVV10": "3.2e-1, 1.3e2, 1.1e5, 5.0e6"}, "exchange with a surface atom": {"prefactor": "2.6e12, 2.6e12, 2.6e12, 2.6e12 (assumed to be that for hopping in the easiest direction, so these rates may be tenfold off or more)", "RPBE": "3.0e-11, 1.2e-6, 2.2e-1, 1.8e2"}}, "routes_in_RPBE": {"barrier for hopping, in the easiest direction": "Routes of this height span the whole plane. On the corrected potential one of them has 2 moves, of 2.9 and 2.9 Å, and advances by (2.5, 4.3) Å.", "barrier for exchange with a surface atom": "On the corrected potential the Au atom that is pushed out ends 5.7 Å from where the adatom was."}, "sites_and_saddles_in_RPBE": {"lowest site": {"place": "an hcp hollow (above an atom of the second layer)", "nearest_neighbours_A": "3 Co at 2.40", "height_over_the_clean_slab's_outermost_atom_A": 1.3, "most_displaced_atom_of_the_slab": "Au, by 0.23 Å", "adatom's_Bader_charge_e": 0.01, "adatom's_Hirshfeld_moment_muB_along_the_top_layer's": 2.06, "change_in_the_work_function_eV": -0.4, "atoms_around_the_adatom_A": "Ru 0.00 0.00 0.00; Co 1.32 -0.76 -1.85; Co 0.00 1.53 -1.85; Co -1.32 -0.76 -1.85; Au 2.49 1.44 -1.08; Au 0.00 -2.88 -1.08; Au -2.49 1.44 -1.08; Co 0.00 0.00 -3.83"}, "saddle of the hop": {"energy_over_the_lowest_site_eV": 0.882, "place": "the site atop an atom", "nearest_neighbours_A": "1 Co at 2.25, 2 Au at 2.78", "height_over_the_clean_slab's_outermost_atom_A": 1.46, "most_displaced_atom_of_the_slab": "Co, by 0.27 Å", "adatom's_Bader_charge_e": 0.13, "adatom's_Hirshfeld_moment_muB_along_the_top_layer's": 2.37, "change_in_the_work_function_eV": -0.47, "adatom's_rough_share_of_the_motion_along_the_path": 0.91, "atoms_around_the_adatom_A": "Ru 0.00 0.00 0.00; Co -0.02 -0.01 -2.25; Au -1.26 2.18 -1.19; Au 1.26 -2.18 -1.19; Co 1.23 2.16 -1.90; Co 2.49 -0.01 -1.91; Co -2.49 0.01 -1.90; Co -1.23 -2.17 -1.90"}, "saddle of the exchange": {"energy_over_the_lowest_site_eV": 1.357, "nearest_neighbours_A": "2 Co at 2.29, 1 Au at 2.60", "height_over_the_clean_slab's_outermost_atom_A": 1.24, "most_displaced_atom_of_the_slab": "Au, by 1.79 Å, with its neighbours 2 Co at 2.56, 1 Ru at 2.60 Å", "adatom's_Bader_charge_e": 0.07, "adatom's_Hirshfeld_moment_muB_along_the_top_layer's": 1.99, "change_in_the_work_function_eV": -0.43, "adatom's_rough_share_of_the_motion_along_the_path": 0.51, "atoms_around_the_adatom_A": "Ru 0.00 0.00 0.00; Co -0.08 1.45 -1.77; Co 1.22 -0.80 -1.76; Au -2.25 -1.30 0.19; Co -2.48 1.29 -1.68; Co -0.13 -2.80 -1.68; Co 2.47 1.43 -1.73; Co -0.06 -0.04 -3.71; Au 1.22 3.61 -1.21; Au 3.74 -0.76 -1.21"}, "end of the exchange": {"energy_over_the_lowest_site_eV": -1.004, "nearest_neighbours_A": "4 Co at 2.51, 2 Co at 2.52, 1 Co at 2.54, 2 Co at 2.55", "height_over_the_clean_slab's_outermost_atom_A": -0.4, "most_displaced_atom_of_the_slab": "Au, by 3.24 Å, with its neighbours 2 Co at 2.59, 1 Co at 2.65 Å", "place": "in the place of the atom that it pushed out", "adatom's_Bader_charge_e": -0.24, "adatom's_Hirshfeld_moment_muB_along_the_top_layer's": 0.79, "change_in_the_work_function_eV": -0.29, "atoms_around_the_adatom_A": "Ru 0.00 0.00 0.00; Co -1.25 2.17 -0.11; Co 1.26 -2.17 -0.11; Co 2.51 0.00 -0.10; Co 1.26 2.17 -0.10; Co -2.51 0.03 -0.12; Co -1.23 -2.20 -0.11; Co 1.26 0.73 -2.08; Co -1.26 0.73 -2.09; Co 0.00 -1.46 -2.09; Au -2.41 -1.39 2.04; Co -2.51 -1.45 -2.09; Co 0.01 2.90 -2.09; Co 2.52 -1.45 -2.09; Co 0.01 0.00 -4.14"}, "other site 1": {"energy_over_the_lowest_site_eV": 0.06, "place": "an fcc hollow (above no atom of the second layer)", "nearest_neighbours_A": "3 Co at 2.41", "height_over_the_clean_slab's_outermost_atom_A": 1.35, "most_displaced_atom_of_the_slab": "Au, by 0.21 Å", "adatom's_Bader_charge_e": 0.02, "adatom's_Hirshfeld_moment_muB_along_the_top_layer's": 2.15, "change_in_the_work_function_eV": -0.43, "atoms_around_the_adatom_A": "Ru 0.00 0.00 0.00; Co 0.00 -1.51 -1.87; Co -1.31 0.76 -1.87; Co 1.31 0.76 -1.87; Au -2.50 -1.44 -1.14; Au 2.50 -1.44 -1.14; Au 0.00 2.89 -1.14; Co -1.27 -0.73 -3.83; Co 1.27 -0.73 -3.83; Co 0.00 1.47 -3.83"}}, "in_the_other_searches": {"r²SCAN+rVV10": {"lowest site": {"place": "an fcc hollow (above no atom of the second layer)", "nearest_neighbours_A": "3 Co at 2.38", "size_of_the_adatom's_moment_muB": 2.42}, "saddle of the easiest hop": {"place": "the site atop an atom", "nearest_neighbours_A": "1 Co at 2.24, 2 Au at 2.73", "size_of_the_adatom's_moment_muB": 2.61}}}, "clean_surface": {"work_function_eV": {"RPBE": 4.99, "r²SCAN+rVV10": 5.3}, "top_layer's_d_band_centre_from_the_Fermi_level_eV": {"RPBE": {"Au": -3.99, "Co": -1.41}}, "largest_Hirshfeld_moment_of_an_atom_muB": {"RPBE": 1.79, "r²SCAN+rVV10": 1.9}}, "free_atom": {"moment_muB": {"RPBE": 4.0, "r²SCAN+rVV10": 4.0}}, "run_times": ["r²SCAN+rVV10 relaxation of a bulk metal in the DFT code (2 atoms): 14 s on 8 vCPUs (AMD EPYC).", "r²SCAN+rVV10 relaxation of a clean slab (64 atoms): 368 s on 16 vCPUs (AMD EPYC).", "RPBE relaxation of a bulk metal in the DFT code (2 atoms): 13 s on 8 vCPUs (AMD EPYC).", "RPBE relaxation of a clean slab, 2 runs (64 atoms): 35 to 244 s each on 16 vCPUs (AMD EPYC).", "search for sites and paths on the learned potential PET-OMat-S v1.0.0 (65 atoms): 231 s on 8 vCPUs (AMD EPYC).", "RPBE single points that steer the search in the DFT code, 8 runs (65 atoms): 120 to 224 s each on 16 vCPUs (AMD EPYC, AMD EPYC 9755, Intel Xeon).", "search for sites and paths on the learned potential PET-OMat-S v1.0.0, corrected to the DFT points so far, 6 runs (65 atoms): 183 to 407 s each on 8 vCPUs (AMD EPYC, Intel Xeon).", "RPBE points that settle a minimum, and its search for lower states, in the DFT code, 3 runs (65 atoms): 206 to 404 s each on 16 vCPUs (Intel Xeon).", "RPBE points that settle a saddle, and its search for lower states, in the DFT code, 3 runs (65 atoms): 221 to 435 s each on 16 vCPUs (AMD EPYC, Intel Xeon).", "RPBE single point of a clean slab, with the search for lower states, in the DFT code (64 atoms): 394 s on 16 vCPUs (AMD EPYC 9755).", "RPBE states of a free atom in the DFT code (1 atoms): 16 s on 8 vCPUs (AMD EPYC).", "RPBE single points for the adatom's vibrations in the DFT code, 2 runs (65 atoms): 287 to 485 s each on 16 vCPUs (AMD EPYC, Intel Xeon).", "r²SCAN+rVV10 single point of a clean slab, with the search for lower states, in the DFT code (64 atoms): 693 s on 16 vCPUs (Intel Xeon).", "r²SCAN+rVV10 states of a free atom in the DFT code (1 atoms): 43 s on 8 vCPUs (AMD EPYC).", "r²SCAN+rVV10 points that settle a minimum, and its search for lower states, in the DFT code, 2 runs (65 atoms): 434 to 554 s each on 16 vCPUs (Intel Xeon).", "r²SCAN+rVV10 points that settle a saddle, and its search for lower states, in the DFT code, 2 runs (65 atoms): 1,132 to 1,256 s each on 16 vCPUs (Intel Xeon, Intel Xeon 6975P-C).", "r²SCAN+rVV10 single points that steer the search in the DFT code, 4 runs (65 atoms): 166 to 488 s each on 16 vCPUs (AMD EPYC, Intel Xeon, Intel Xeon 6975P-C)."]}